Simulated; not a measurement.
{"formula": "Mg4Zn5", "space_group": "I4/mmm", "property": "optical response and colour of a metal", "method": {"name": "r²SCAN", "program": "dft", "known_error": "In our tests on 21 metals, its reflectance near 633 nm missed the measured one by 4 percentage points in the median, but by 19 to 28 in copper, TiN and AuAl₂, and in an earlier test by 38 in VN."}, "notes": ["The spectrum is that of independent particles, without local fields or spin–orbit coupling. The free electrons' damping isn't calculated, but taken as 0.1 eV. The transitions between bands are smeared by 0.1 eV, and their lifetimes, which would smooth peaks and dips, are left out.", "A reflectance is a flat surface's at normal incidence, and the colour is that of its mirror reflection in daylight. They and ε are means over polarisations. The film is free-standing and has that mean ε, and the sunlight is AM1.5G. The sphere is far smaller than the wavelength, and a value for a range is a mean over photon energy.", "The lowest plasmon is taken as the first energy at which ε₁ rises through zero with an ε₂ under 2, or under 5 if that zero is sharp. The strongest peak of energy loss can lie far higher. Over 8 eV ε₁ often grazes zero, so the plasmon can be many eV wide, and another zero could have counted. Its energy hasn't been tested against measurement."], "values": {"unscreened_plasma_energy_of_free_electrons_eV": 7.8, "least_unscreened_plasma_energy_over_polarisations_eV": 7.54, "polarisation_of_plasmon_and_onset": "none, as they are those of the mean ε", "lowest_plasmon_eV": 11.76, "interband_onset_eV": null, "reflectance_percent": {"450 nm": 86, "550 nm": 86, "633 nm": 85, "650 nm": 84}, "permittivity_at_633_nm": {"ε1": -34, "ε2": 22}, "interband_ε2": {"0.5 eV": 143, "0.75 eV": 95, "1 eV": 61, "1.25 eV": 34, "1.5 eV": 25, "2 eV": 19, "3 eV": 5.8, "5 eV": 1.2}, "plasmonic_quality_−ε1/ε2_at_633_nm": 1.6, "colour_CIELAB": {"L*": 94, "a*": -1, "b*": 0, "C*": 1}, "sunlight_absorbed_by_an_opaque_piece_percent": 13, "daylight_through_a_10_nm_film_percent": 16, "width_of_hyperbolic_range_eV": 0.0, "absorption_of_a_small_sphere_in_water_um2_per_um3": {"400 to 700 nm": 5.6, "700 to 1350 nm": 1.4}, "mean_interband_ε2_from_800_to_2500_nm": 65}, "structure": {"cell": {"a": 8.658, "c": 4.144}, "sites": [["Mg", "8i", 0.3148, 0, 0], ["Zn", "2a", 0, 0, 0], ["Zn", "8h", 0.3432, 0.3432, 0]], "relaxed_in": "r²SCAN", "starting_structure": "a calculated one from the Alexandria database"}, "ground_state": {"method": "r²SCAN", "program": "dft", "energy_above_hull_meV_per_atom": 112, "magnetic_order": "none"}, "notes_on_the_results": {"notes": ["The free electrons' plasma energy is 7.80 eV (7.5 across c and 8.3 along c). With the transitions between bands, the lowest plasmon lies at 11.76 eV, where the mean ε₁ rises through zero and ε₂, with the free electrons' part, is 0.37.", "The mean ε₂ of the transitions between bands is already over 1 at 0.3 eV, the lowest energy that is looked at, so no onset is given. A clear window, in which it stays under 1 just above the plasmon, is looked for only where the plasmon lies under 5 eV.", "At 633 nm, depending on the polarisation, it reflects 85% across c and 83% along c, a contrast of 3 points by the unrounded values.", "The absorption of a small sphere of it in water has no strong, clear peak between 0.5 and 5 eV, but rises to 131 μm² per μm³ by 5 eV. The sphere's plasmon needs ε₁ near −3.5 and a small ε₂."]}, "run_times": {"this_property": ["r²SCAN single point with independent-particle optics (9 atoms, 375 k-points, 99 bands, k·p interpolation between the k-points): 78 s on 4 vCPUs (Intel Xeon)."]}}